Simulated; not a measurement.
{"formula": "Y6RuSn2", "space_group": "P-62m", "property": "Mössbauer parameters", "of": {"nucleus": "99Ru"}, "method": {"name": "r²SCAN", "program": "dft", "known_error": "In our tests its isomer shifts missed 11 measured ones by 0.06 mm/s on average, of a range of 1.9."}, "notes": ["The parameters are for atoms at rest. Velocities are for the γ ray of 89.4 keV. The coupling is eQVzz, for the excited level's tabulated quadrupole moment Q of +231 mb (Stone, IAEA, INDC(NDS)-0833, 2021).", "The hyperfine field rests on the calculated magnetic order, leaves out its orbital and dipolar parts, which can be as large, and isn't given as a value. In our tests on two oxides, with parallel spins, it was 0.9 and 2.9 times the measured one.", "The isomer shift is against Ru metal, from the density at the nucleus by a straight line that is fitted to the measured shifts of 11 sites. Four of those are complex ions, which we calculated in salts of our own choice. We haven't compared this nucleus's calculated couplings with measured ones.", "Spin–orbit coupling is left out, which can move the gradients at and beside Sn. In our tests it moved some heavy elements' by next to nothing, and Bi's in Bi₂Se₃ by over half.", "The gradients are those of the magnetic state, whose order, uneven filling of the orbitals or slight distortion can give a site a gradient or an asymmetry that the structure's symmetry forbids."], "caution": "The crystal's structure or ground state is in some doubt; see the notes after the results.", "values": {"sites": {"Ru": {"isomer_shift_mm_per_s": 0.14, "quadrupole_coupling_mm_per_s": 0.52, "Vzz_1e21_V_per_m2": 6.68, "asymmetry": 0, "Vzz_axis": "along c", "contact_hyperfine_field_T": null}}}, "structure": {"cell": {"a": 8.161, "c": 4.317}, "sites": [["Y", "3f", 0.4027, 0, 0], ["Y", "3g", 0.76, 0, 0.5], ["Ru", "1a", 0, 0, 0], ["Sn", "2d", "1/3", "2/3", 0.5]], "relaxed_in": "r²SCAN", "starting_structure": "a calculated one from the Alexandria database"}, "ground_state": {"method": "r²SCAN", "program": "dft", "energy_above_hull_meV_per_atom": 44, "magnetic_order": "ferrimagnetic", "kind_of_order_is_decided_in_this_method": false}, "notes_on_the_results": {"notes": ["At Ru the calculation gives a contact hyperfine field of +0.9 T, counted as positive along the crystal's net spin moment.", "By Löwdin's projections, Ru's d orbitals hold 7.51 electrons, and dxy + dx²−y² − (dxz + dyz)/2 − dz² is −0.07, with z along the axis of Vzz. These counts move charge from anions to cations, so they compare only between sites with like neighbours, and to about 0.03 electron. A positive imbalance makes Vzz more positive, but uneven p orbitals, which aren't counted, often outweigh it.", "The remaining notes are on the crystal's structure and ground state.", "The magnetic order is undecided, since the lowest states are too close to rank with confidence. DFT often gives a metal weak moments that the real one lacks, so this one's may not be real."]}, "run_times": {"this_property": ["r²SCAN single point with electric field gradients, 2 runs (9 atoms, spin-polarised): 74 s (960 k-points) and 90 s (1,900 k-points) on 16 vCPUs (AMD EPYC).", "r²SCAN single point (9 atoms, 432 k-points, spin-polarised): 3.6 min on 4 vCPUs (AMD EPYC).", "Together these used 58 vCPU-minutes."]}}